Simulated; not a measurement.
{"formula": "BaAgAl6", "space_group": "P4/mmm", "property": "electric field gradients and quadrupole couplings", "method": {"name": "r²SCAN", "program": "dft", "known_error": "In our tests on 74 crystals, 83 quadrupole couplings of various elements lay typically 10% from the measured ones, and within 25% four times in five, though small ones can be far off."}, "notes": ["The gradients are for atoms at rest. Vzz is the tensor's principal value of largest size. A coupling is the size of eQVzz/h, for the isotope's tabulated quadrupole moment Q (Stone, IAEA, INDC(NDS)-0833, 2021). A site's number counts its element's sites in the structure's order."], "caution": "Some of these results are doubtful; see the notes after them.", "structure": {"cell": {"a": 4.527, "c": 8.403}, "sites": [["Ba", "1a", 0, 0, 0], ["Ag", "1b", 0, 0, 0.5], ["Al", "2h", 0.5, 0.5, 0.1579], ["Al", "4i", 0, 0.5, 0.3328]], "relaxed_in": "r²SCAN", "starting_structure": "a guess, made by putting other elements into a known structure and scaling its cell"}, "values": {"sites": {"Ba": {"Vzz_1e21_V_per_m2": 3.81, "asymmetry": 0.0, "isotope": "137Ba", "quadrupole_coupling_size_MHz": 21.7, "highest_NQR_line_MHz": 10.9}, "Ag": {"Vzz_1e21_V_per_m2": 2.83, "asymmetry": 0.0}, "Al1": {"Vzz_1e21_V_per_m2": -0.49, "asymmetry": 0.0, "Vzz_axis": "along c (towards a neighbouring Al)", "isotope": "27Al", "quadrupole_coupling_size_MHz": 1.73, "highest_NQR_line_MHz": 0.519}, "Al2": {"Vzz_1e21_V_per_m2": -1.41, "asymmetry": 0.59, "Vzz_axis": "along c (towards a neighbouring Al)", "isotope": "27Al", "quadrupole_coupling_size_MHz": 5.01, "highest_NQR_line_MHz": 1.42}}}, "ground_state": {"method": "r²SCAN", "program": "dft", "energy_above_hull_meV_per_atom": 9, "magnetic_order": "none"}, "notes_on_the_results": {"notes": ["By Löwdin's projections, Al1's p orbital along the axis of Vzz holds 0.77 electrons, and the two across it 0.75 each on average; Al2's p orbital along the axis of Vzz holds 0.76 electrons, and the two across it 0.69 each on average. These counts move charge from anions to cations, so they compare only between sites with like neighbours, and to about 0.03 electron. In our tests an imbalance of under 0.2 electron followed the gradient poorly.", "At Ba and Ag, a coarser mesh of k-points may change the gradient by up to a quarter, or by 0.04 × 10²¹ V/m² where it is small."]}, "run_times": {"this_property": ["r²SCAN single point with electric field gradients (8 atoms, 2,268 k-points): 8 s on 16 vCPUs (AMD EPYC).", "r²SCAN single point with electric field gradients (8 atoms, 1,152 k-points): 15 s on 4 vCPUs (AMD EPYC).", "r²SCAN single point (8 atoms, 512 k-points): 11 s on 4 vCPUs (AMD EPYC).", "Together these used 3.9 vCPU-minutes."]}}